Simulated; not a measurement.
{"formula": "AgVF6", "space_group": "C2/m", "property": "band gap", "method": {"name": "HSE06, without phonons or spin–orbit coupling, but for the values that name the coupling", "program": "dft", "known_error": "In our tests on nine compounds of Cu with an early transition metal, HSE06 was usually too wide, by 0.3 eV on average, and in two such oxides of Ag it was within 0.25."}, "notes": ["Coordinates of k are in the reciprocal axes of the conventional cell."], "caution": "The crystal's structure or ground state is in some doubt; see the notes after the results.", "structure": {"cell": {"a": 8.079, "b": 6.165, "c": 5.184, "beta": 116.81}, "sites": [["Ag", "2a", 0, 0, 0], ["V", "2d", 0, 0.5, 0.5], ["F", "4i", 0.271, 0, 0.4714], ["F", "8j", 0.0702, 0.2954, 0.7736]], "relaxed_in": "r²SCAN", "starting_structure": "a calculated one, made by putting other elements into a structure from the Materials Project or the Crystallography Open Database and relaxing it with the learned potential PET-OMat"}, "values": {"band_gap_eV": 2.17, "gap_type": "direct", "valence_top_at": "zone-boundary point k = (1, 0, −0.5)", "conduction_bottom_at": "zone-boundary point k = (1, 0, −0.5)", "least_direct_gap_eV": 2.17, "band_gap_with_spin_orbit_eV": 2.11}, "ground_state": {"method": "r²SCAN", "program": "dft", "energy_above_hull_meV_per_atom": 9, "band_gap_eV": 1.1, "magnetic_order": "none"}, "notes_on_the_results": {"notes": ["The gap with spin–orbit coupling is HSE06's, less the 0.06 eV that the coupling takes from the gap in r²SCAN on this structure.", "The remaining notes are on the crystal's structure and ground state.", "The crystal's relaxation moved far from the starting structure.", "The crystal lies 9 meV per atom above another structure of this formula, one from Alexandria in space group R-3."]}, "run_times": {"this_property": ["HSE06 single point with band energies (8 atoms, 147 k-points, bands at 8 k-points): 13 s on 16 vCPUs (AMD EPYC).", "r²SCAN+SOC single point with band energies (8 atoms, 80 k-points, with a search for the band edges over many further k-points): 8 s on 16 vCPUs (AMD EPYC).", "Together these used 5.6 vCPU-minutes.", "Of these, the runs added for a study of the band edges with spin–orbit coupling (methods run: r²SCAN+SOC) used 2.1 vCPU-minutes.", "A calculation may also rest on runs that weren't added for it."]}}